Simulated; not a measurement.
{"formula": "AgInTeS", "space_group": "I-42d", "property": "random alloy", "of": {"alloy": "AgIn(Te1-xSx)2", "x": 0.5}, "method": {"name": "r²SCAN+rVV10 on a special quasirandom cell of 80 atoms, at 0 K and without the entropy of mixing; the gap is HSE06's without spin–orbit coupling, self-consistent on one k-point, plus what a dense mesh adds in the end members, and with degenerate band edges averaged", "program": "The DFT code, and icet 4.0 for the arrangement", "known_error": "In our tests on 14 alloys of tetrahedral semiconductors, the gap (with spin–orbit coupling, where that was calculated) was on average 0.2 eV narrower than the measured one (mostly at low temperature); outside the nitrides the bowing was on average 0.1 eV off, and usually too small; and six alloys' interaction parameters lay on average 0.03 eV from those fitted to phase diagrams, usually above."}, "notes": ["The distances are means over each shared site's 4 nearest atoms.", "The formation energy is relative to fcc Ag, fcc In, trigonal Te and orthorhombic S₈."], "values": {"band_gap_eV": 1.08, "band_gap_with_spin_orbit_eV": 0.99, "gap_type": "direct", "valence_top_at": "Γ", "conduction_bottom_at": "Γ", "bowing_at_this_x_eV": 0.6, "end_members_gaps_in_this_structure_eV": {"AgInTe2": 0.99, "AgInS2": 1.48}, "mixing_energy_meV_per_atom": 21.9, "interaction_parameter_eV_per_shared_site": 0.175, "formation_energy_eV_per_atom": -0.418, "density_g_per_cm3": 5.59, "volume_Å3_per_atom": 28.37, "volume_above_vegards_law_percent": -0.8, "mean_nearest_neighbour_distances_Å": {"Ag–Te": 2.79, "Ag–S": 2.55, "In–Te": 2.78, "In–S": 2.5}}, "structure": {"cell": {"a": 6.16, "c": 11.963}, "sites": [["Ag", "4a", 0, 0, 0], ["In", "4b", 0, 0, 0.5], [{"Te": 0.5, "S": 0.5}, "8d", 0.2518, 0.25, 0.125]], "relaxed_in": "r²SCAN+rVV10", "starting_structure": "one between the relaxed AgInTe2 and AgInS2, both begun in the structure of AgInTe2, which is a measured one from the Crystallography Open Database"}, "ground_state": {"method": "r²SCAN+rVV10", "program": "dft", "energy_above_hull_meV_per_atom": 39}, "notes_on_the_results": {"notes": ["The gap with spin–orbit coupling is HSE06's, less the 0.09 eV that the coupling takes from r²SCAN+rVV10's gap in this cell.", "Among measured and predicted phases the hull is of AgIn5S8 (F-43m), AgInTe2 (I-42d) and Ag2Te (P2_1/c), and lies 17 meV per atom below the end members in this structure, from which the mixing energy is taken.", "The structure is the supercell's average, in AgInTe2's symmetry, and the atoms lie up to 0.65 Å from its sites. A learned potential took the relaxation's first steps, and DFT finished it."]}, "run_times": {"this_property": ["r²SCAN+rVV10 single point, 4 runs (8 atoms): from 6 s (32 k-points, spin-polarised) to 13 s (128 k-points) on 4 vCPUs, summing to 37 s.", "r²SCAN+rVV10 relaxation (8 atoms, 75 k-points, 4 steps): 10 s on 4 vCPUs (AMD EPYC 9R45).", "r²SCAN+rVV10 single point with band energies, 2 runs (8 atoms, 5×5×5 k-mesh): 11 s (bands at 3 k-points) and 65 s (bands at 61 k-points) on 4 vCPUs.", "r²SCAN+rVV10+SOC single point with band energies, 2 runs (8 atoms, 75 k-points): 10 s (bands at 9 k-points) and 49 s (with a search for the band edges over many further k-points) on 16 vCPUs.", "The learned potential PET-MAD, first guess at the structure, which DFT may not use (8 atoms): 15 s on 4 vCPUs (AMD EPYC).", "r²SCAN+rVV10 single point, 5 runs (8 atoms): from 9 s (200 k-points) to 16 s (80 k-points) on 4 vCPUs (AMD EPYC), summing to 62 s.", "r²SCAN+rVV10 relaxation (8 atoms, 5×5×5 k-mesh, 5 steps): 13 s on 4 vCPUs (AMD EPYC).", "r²SCAN+rVV10 relaxation (80 atoms, 2×2×2 k-mesh, 5 steps): 1.7 min on 16 vCPUs (AMD EPYC).", "r²SCAN+rVV10 single point with band energies, 4 runs (8 atoms): from 7 s (10 k-points, bands at 1 k-point) to 18 s (147 k-points, bands at 70 k-points) on 4 vCPUs (AMD EPYC), summing to 41 s.", "r²SCAN+rVV10 single point with band energies (80 atoms, 1 k-point, bands at 1 k-point): 20 s on 16 vCPUs (AMD EPYC).", "The learned potential PET-MAD, relaxations of the shaken end members, with the choice of their supercell (80 atoms): 52 s on 4 vCPUs (AMD EPYC).", "HSE06 single point with band energies, 4 runs (8 atoms, bands at 1 k-point): from 12 s to 19 s (both of those: 75 k-points) on 16 vCPUs (AMD EPYC), summing to 59 s.", "icet and the learned potential PET-MAD, search for a special quasirandom structure, and its relaxation to start DFT from (80 atoms): 56 s on 4 vCPUs (AMD EPYC).", "r²SCAN+rVV10+SOC single point with band energies, 2 runs (8 atoms, 10 k-points, bands at 1 k-point): 11 to 20 s each on 4 vCPUs (AMD EPYC).", "r²SCAN+rVV10+SOC single point with band energies (80 atoms, 1 k-point, bands at 1 k-point): 73 s on 16 vCPUs (AMD EPYC).", "HSE06 single point with unfolded bands (80 atoms, 1 k-point, bands at 1 k-point): 14 min on 32 vCPUs (AMD EPYC).", "Together these used 9.5 vCPU-hours.", "Of these, the runs added for a random alloy's supercell (methods run: r²SCAN+rVV10, a learned potential, HSE06, r²SCAN+rVV10+SOC) used 9.2 vCPU-hours.", "A calculation may also rest on runs that weren't added for it.", "Its runs, timed or not, include those on its pure end members."]}}